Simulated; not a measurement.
{"formula": "Nb4CoSi", "space_group": "P4/mcc", "property": "orbital make-up of the electronic states", "method": {"name": "r²SCAN, with Löwdin's projections of the states", "program": "our DFT code", "known_error": "In our tests on 61 crystals, our DFT code and VASP agreed within 0.05 eV on a centre and 1 point on a share nine times in ten, but another choice of orbitals often changes a share by 10 to 60% of itself, and typically moves a centre by 0.1 eV, or by 0.3 for an early metal's d and 0.7 for a metal's p."}, "notes": ["Our DFT code projects the states on free atoms' orbitals, made orthogonal by Löwdin's method, and our own script averages over energy, so counts and shares are approximate.", "A shell's centre is the mean energy of the middle 80% of its filled states, over all its element's atoms, and its marks are the means around their 10% and 90% points. Its count includes its share of the bonds, so a formally empty shell has one too.", "Energies are from the Fermi level, and states are counted down to −12 eV, or −17 for Nb 4d and Si 3p. A shell may have gaps between its marks, so its centre is a mean and needn't be a level. Weight in a distant band can pull a mark far out, and the centre too.", "Densities of states are of both spins, and are converged to about 5%, except beside narrow peaks and in dips. Those at the Fermi level are averaged over about 0.1 eV, so beside a steep edge they take in its tail.", "The rest of the states lies in shells that aren't named, such as most elements' outer s, or in no orbital, as between the atoms. Most metals' empty p shells aren't projected on, so their neighbours' counts and shares take in part of that weight.", "The remaining notes are on the crystal's structure and ground state.", "r²SCAN puts the magnetic metals Cr, Fe and Co too low in energy beside many of their compounds, so one that has been made can seem unstable, most of all where that element is among its competing phases."], "structure": {"cell": {"a": 6.184, "c": 4.999}, "sites": [["Nb", "8m", 0.1519, 0.3324, 0], ["Co", "2a", 0, 0, 0.25], ["Si", "2c", 0.5, 0.5, 0.25]], "relaxed_in": "r²SCAN", "starting_structure": "a calculated one from the Materials Project"}, "values": {"filled_shells": {"Nb 4d": {"electrons_per_atom": 4.2, "centre_eV": -2.09, "lower_mark_eV": -4.3, "upper_mark_eV": -0.4}, "Co 3d": {"electrons_per_atom": 7.8, "centre_eV": -2.16, "lower_mark_eV": -3.4, "upper_mark_eV": -0.7}, "Si 3p": {"electrons_per_atom": 2.9, "centre_eV": -3.72, "lower_mark_eV": -7.2, "upper_mark_eV": -1.3}}, "states_at_the_fermi_level_per_eV_per_atom": 0.87, "mean_states_per_eV_per_atom_in_ranges_from_the_fermi_level": {"−1.5 to 0 eV": 1.07, "−0.3 to 0 eV": 0.88, "0 to 0.3 eV": 0.77, "0 to 1.5 eV": 0.71}, "shares_at_the_fermi_level_percent": {"Nb 4d": 73, "Co 3d": 13, "Si 3p": 3, "the rest": 12}, "states_at_the_fermi_level_per_eV_per_atom_of_its_element": {"Nb 4d": 0.95, "Co 3d": 0.69, "Si 3p": 0.13}}, "ground_state": {"method": "r²SCAN", "program": "our DFT code", "energy_above_hull_meV_per_atom": 25, "magnetic_order": "none"}, "notes_on_the_results": {"notes": ["Within 1.5 eV of the Fermi level the density of states, per eV and atom and averaged over about 0.1 eV, is highest (1.41) at −1.00 eV. Within 1.5 eV of the Fermi level it is lowest (0.38) at +1.05 eV."]}, "run_times": {"this_property": ["Our DFT code, r²SCAN single point with density of states (12 atoms, 252 k-points, 1,573-point k-mesh for the density of states): 20 s on 16 vCPUs (AMD EPYC)."]}}